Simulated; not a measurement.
{"formula": "Ca3BiN", "space_group": "Pm-3m", "property": "barrier to an atom's migration", "of": {"atom": "N", "mechanism": "interstitial", "path": "the easiest"}, "method": {"name": "r²SCAN in a supercell, on paths from nudged elastic bands in the learned potential PET-MAD", "program": "The DFT code, with UPET 0.3.1 and ASE 3.30 for the paths", "known_error": "For insulators' own interstitials we have compared only four barriers with measurements, and plain r²SCAN was 0.2 to 0.4 eV too low for F in three fluorites, and 0.06 for Ag in AgBr."}, "notes": ["The barrier is the least energy, above the lowest form of one isolated interstitial, at which the hops that were found join into an endless path. The energy to make the interstitial, its binding to other defects, and zero-point motion are left out.", "The supercell has 80 atoms and repeats every 13.8 Å, with the crystal's lattice held. The supercell is neutral, but its interstitial may pass charge to the crystal's bands, and a real one may be charged.", "The potential's own figures, the hops' lengths, the neighbours at the saddle and the size corrections come from structures that the learned potential PET-MAD relaxed and DFT didn't. The potential was trained on r²SCAN.", "Each energy has its own size correction, for the strain between the defect and its periodic copies, which the potential finds in a cell of 320 atoms.", "DFT starts each form from the potential's structure, and can relax it into another, so two forms with one energy in DFT may have become the same.", "For such a defect a potential can be much farther from DFT than for a simple ion in a salt.", "The search follows a limited number of forms and hops, and can miss a lower path.", "Fixed settings of the search for hops, unless a run says otherwise: BFGS relaxes the defect's forms to 0.015 eV/Å or for 150 steps, whichever comes first. Each hop is first relaxed halfway along, in up to 5 of the roomiest ways past the atoms in between. Only hops that may bear on a barrier, and a few more, get a band, by one of those ways. Another way gets one only if its middle lies below that band's top, so a lower way can be missed. A band starts with 5 to 9 images between its ends, and has springs of 1 eV/Å² and the improved tangent. FIRE moves it to 0.3 eV/Å or for 25 steps, and then, with its top image climbing and looser limits for the others, to 0.04 eV/Å or for 80 steps. A band that passes a resting place is split there. A top image that hasn't settled is then moved on its own, by BFGS. A hop is given up if its ends relax to other places, if over 0.12 eV/Å is left on its top image, or if an atom jumps over 2.2 Å between images. In a larger cell BFGS relaxes each form and saddle to 0.01 eV/Å or for 110 steps, with a saddle kept from moving along its unstable mode, or along its band if none is found. It counts as lost there if its fastest atom's distance to one of its 4 nearest neighbours changes by over 0.3 Å. Any band still running 120 minutes into the search is stopped, and so is any relaxation at 180 minutes.", "Fixed settings of the denser bands in PET-MAD: up to 12 hops that still have no saddle, and may decide the easiest path or the barrier that was asked for, get such bands from two starts, and keep the lower. Those have 7 to 35 images between their ends, whatever number the run has set, and springs of 5 eV/Å². FIRE moves them whole for up to 250 steps, and only then do their top images climb, by BFGS. They are given up 220 minutes into the search, and in this potential the search's other two limits on time are 180 minutes longer than usual.", "Fixed settings of DFT's correction of a hop: it takes up to 10 quasi-Newton steps, which start from the potential's force constants and move no atom over 0.2 Å. They end once the next is predicted to change the energy by under 0.02 eV, or 0.06 after the last that is allowed, and that change is added. A saddle whose first forces reach 0.15 eV/Å (rms) is also tested by a step off it, if any step is left.", "The values leave out spin–orbit coupling.", "The remaining notes are on the crystal's structure and ground state.", "The ground state's two gaps alone don't show whether spin–orbit coupling has inverted the bands.", "Without spin–orbit coupling, the gap in r²SCAN of a compound of Pb, Bi or Po can be far wider than the real one, as it is in PbTe and Bi₂Te₃.", "With spin–orbit coupling a gap in r²SCAN is usually too narrow, unless the bands are inverted, so it needn't be nearer the real one than the gap without."], "values": {"barrier_eV": 0.79, "path_crosses_the_crystal": "in all three directions", "hops_calculated_in_DFT": [{"between": "form B and form C", "length_Å": 1.39, "saddle_above_the_lowest_form_eV": 0.79}], "energy_above_the_lowest_form_eV": {"form A": 0.0, "form B": 0.0, "form C": 0.76}, "neighbours_of_the_moving_atom": {"at_the_limiting_saddle": "1 Bi at 2.15 Å and 3 Ca at 2.19 to 2.44 Å", "nearest_other_atom_there": "Ca at 2.90 Å", "nearest_Bi_there_had_they_not_moved": "1.60 Å"}, "size_correction_in_the_barrier_eV": -0.04, "by_the_learned_potential_alone": {"barrier_eV": 0.69, "energies_along_the_limiting_hop_without_size_correction_eV": [0.12, 0.17, 0.32, 0.53, 0.68, 0.73, 0.71], "limiting_hop_bows_by_Å": 0.0}}, "structure": {"cell": {"a": 4.885}, "sites": [["Ca", "3c", 0, 0.5, 0.5], ["Bi", "1a", 0, 0, 0], ["N", "1b", 0.5, 0.5, 0.5]], "relaxed_in": "r²SCAN", "starting_structure": "a measured one from the Crystallography Open Database"}, "ground_state": {"method": "r²SCAN", "program": "dft", "energy_above_hull_meV_per_atom": 0, "magnetic_order": "none"}, "notes_on_the_results": {"notes": ["As the potential relaxes it, without DFT, the interstitial can rest in several forms. Form A is at (0.36, 0.50, 0.50), with 1 Ca at 2.11 Å and 1 N at 1.32 Å. Form B, which is 0.07 eV higher, is at (0.00, 0.00, 0.40), with 1 Bi at 2.25 Å and 4 Ca at 2.34 Å. Form C, which is 0.68 eV higher, is at (0.00, 0.23, 0.23), with 1 Bi at 2.15 Å and 1 Ca at 2.17 Å.", "For the lowest interstitial, the limiting saddle and 1 of the other forms, DFT's energy is that of a structure which the potential relaxed and DFT didn't, since DFT's forces on it were already small. The path also needs 1 other kind of hop, with a lower saddle, which this calculation left to the potential.", "The supercell's net moment is 1.0 μB with the interstitial at rest, and 0.0 at the saddle. Each was started from one pattern of spins, and other states of the spins or orbitals, which weren't searched, could shift the barrier.", "On the potential's interstitial and saddle, r²SCAN found forces of 0.06 eV/Å (rms), for which the change from relaxing, under 0.02 eV, was only estimated.", "Of 5 candidate hops, the potential has a finished band for 3. The search dropped 1 of the 5 beforehand, for lying over about 5 eV halfway or for sliding to another resting place. With no correction for the cell's size, it has the limiting hop's top at 0.73 eV. The lowest hops that this calculation left to the potential are one from form B to form B, of 0.97 Å along ⟨100⟩, with its top at 0.21 eV; one from form A to form A, of 0.66 Å along ⟨100⟩, at 0.54 eV. Those with no finished band include one from form A to form A, of 0.66 Å along ⟨100⟩, whose roughly relaxed middle lies at 0.01 eV.", "In the supercell the potential has 0.73 eV for the saddle that limits its own easiest path, and on the same structures, with no atom moved, a second potential, PET-OMat, has 0.67 eV."]}, "run_times": {"this_property": ["The learned potential PET-MAD, relaxations and nudged elastic bands for an interstitial's hops, then single points of the smaller cell in PET-OMat (81 atoms, at least 3 paths, minima and saddles relaxed again with 321 atoms): 2.7 min on 16 vCPUs (Intel Xeon).", "The learned potential PET-MAD, finite-difference Hessian to precondition DFT's steps, 4 runs (81 atoms): 58 to 62 s each on 4 vCPUs (AMD EPYC), summing to 4.0 min.", "r²SCAN single point, 5 runs (81 atoms, 4 k-points, spin-polarised): 34 to 49 s each on 16 vCPUs (Intel Xeon), summing to 3.4 min.", "Together these used 1.9 vCPU-hours."]}}